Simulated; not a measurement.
{"formula": "SmIrSi3", "space_group": "I4mm", "property": "plasma frequency and Fermi velocity", "method": {"name": "r²SCAN", "program": "Our DFT code and BoltzTraP2 26.3.1", "known_error": "In our tests on 28 metals, its plasma frequencies missed the measured ones by 13% in the median and were mostly too high, most of all in the magnets Fe and FeSn, at 1.7 and 2.6 times the measured."}, "notes": ["BoltzTraP2 interpolated the bands from 264 irreducible k-points. The sums over the Fermi surface are at 300 K, without spin–orbit coupling. The plasma frequency is Drude's, unscreened. All electrons are taken to have one mean free path λ, which isn't calculated. Correlations that make electrons heavier are left out.", "The remaining notes are on the crystal's structure and ground state.", "Sm is calculated as trivalent, with its 4f electrons held in the core, so their moment and levels are left out. Its PAW file is pslibrary's, regenerated with an added f projector that was set by agreement with VASP.", "The ground state's values with spin–orbit coupling are our DFT code's without it, plus the changes that VASP finds in r²SCAN, since our DFT code can't add it with our PAW files that hold 4f electrons in the core."], "structure": {"cell": {"a": 4.214, "c": 9.797}, "sites": [["Sm", "2a", 0, 0, 0], ["Ir", "2a", 0, 0, 0.3444], ["Si", "2a", 0, 0, 0.5836], ["Si", "4b", 0, 0.5, 0.2343]], "relaxed_in": "r²SCAN", "starting_structure": "a calculated one from the Materials Project"}, "values": {"plasma_frequency_eV": 4.09, "rms_fermi_velocity_1e5_m_per_s": 6.48, "resistivity_times_mean_free_path_1e-16_ohm_m2": 20.1, "lowest_plasma_frequency_eV": 3.98, "highest_plasma_frequency_eV": 4.14, "resistivity_times_mean_free_path_along_best_axis_1e-16_ohm_m2": 19.6, "resistivity_times_mean_free_path_along_worst_axis_1e-16_ohm_m2": 20.4}, "ground_state": {"method": "r²SCAN", "program": "our DFT code", "energy_above_hull_meV_per_atom": 0, "magnetic_order_without_4f_moments": "none"}, "notes_on_the_results": {"notes": ["The plasma frequency is 4.14 eV in the ab plane and 3.98 along c, with a root mean square of 4.09.", "The resistivity times λ is 20.4 × 10⁻¹⁶ Ω m² in the ab plane and 19.6 along c, with a harmonic mean of 20.1."]}, "run_times": {"this_property": ["Our DFT code, r²SCAN single point with band energies, 3 runs (5 atoms, 512 k-points): from 12 s (bands at 89 k-points) to 20 s (bands at 320 k-points) on 4 vCPUs (AMD EPYC), summing to 50 s.", "BoltzTraP2, band interpolation and Boltzmann transport, 2 runs (5 atoms, 3 bands): 8 s (264 irreducible k-points) and 10 s (89 irreducible k-points) on 4 vCPUs (Intel Xeon).", "Together these used 4.5 vCPU-minutes."]}}